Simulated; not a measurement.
{"series": "Capture at the (+1/0) level of O_i in germanium, alone and with a neighbouring defect", "what_changes": "the neighbour", "about": "These values are gathered from the members' own records, and the series may have further members that aren't given here. A pair of members is compared in the methods that have both. The methods disagree on it if two put it in opposite orders, each by more than any stated margin, and it's otherwise too close to tell if one is within that margin. Signs are counted likewise. A percentage is null where the mean size is within the margin. Agreement between methods doesn't show that they're right.", "quantities": [{"quantity": "the level above the valence band, in eV", "methods_and_checks": ["DFT, in supercells of 120 to 224 sites, with the screened hybrid HSE06, r²SCAN with 1/ε∞ of exact exchange (DD-r²SCAN), the middle-range hybrid HISS and plain r²SCAN. Each has its own band edges and its own curves, along the line between the two charges' minima. A small v is a vacancy. HSE06's levels passed their lab check, missing 55 measured ones, mostly in Si, Ge and GaN, by 0.13 eV on average (10% of the gap), while HISS's and r²SCAN's failed it. HSE06's differences within a host missed by 0.14 eV, nearly their own mean size, its only three in oxides were about 0.4 eV too shallow, and no gate oxide or silicon nitride was checked."], "members": [{"member": "N_Ge–O_i", "note": "Its own record has further notes.", "HSE06": 0.26, "DD-r²SCAN": 0.13, "HISS": 0.24, "r²SCAN": 0.04}, {"member": "S_Ge–O_i", "note": "Its own record has further notes. In S_Ge–O_i(0), S has left its site.", "HSE06": 0.42, "HISS": 0.66}]}, {"quantity": "the mean of the two charges' relaxation energies, in eV", "methods_and_checks": ["DFT, in supercells of 120 to 224 sites, with the screened hybrid HSE06, r²SCAN with 1/ε∞ of exact exchange (DD-r²SCAN), the middle-range hybrid HISS and plain r²SCAN. Each has its own band edges and its own curves, along the line between the two charges' minima. A small v is a vacancy. These missed their lab check: 20 in HSE06, mostly in GaN, were too large by 0.17 eV on average (53% of their mean), as an offset and not a factor, though changes within a host were good to 28%."], "members": [{"member": "N_Ge–O_i", "note": "Its own record has further notes."}, {"member": "S_Ge–O_i", "note": "Its own record has further notes. In S_Ge–O_i(0), S has left its site. r²SCAN's rests on an extended curve."}]}, {"quantity": "the classical barrier to capturing a hole, in eV, where the level is in the gap and the curves give one under 2.5", "methods_and_checks": ["DFT, in supercells of 120 to 224 sites, with the screened hybrid HSE06, r²SCAN with 1/ε∞ of exact exchange (DD-r²SCAN), the middle-range hybrid HISS and plain r²SCAN. Each has its own band edges and its own curves, along the line between the two charges' minima. A small v is a vacancy. These missed their lab check: half of 16 in HSE06 were 0.12 to 2.3 eV where the measured activation energy is under 0.09, so a high one doesn't show that the real capture is slow."], "members": [{"member": "N_Ge–O_i", "note": "Its own record has further notes.", "HSE06": 0.04, "DD-r²SCAN": 0.08, "HISS": 0.06, "r²SCAN": 0.09}, {"member": "S_Ge–O_i", "note": "Its own record has further notes. In S_Ge–O_i(0), S has left its site. HISS's rests on an extended curve.", "HSE06": 0.02, "DD-r²SCAN": 0.02, "HISS": 0.0, "r²SCAN": 0.04}], "agreement": {"margin": 0.03, "all methods": {"on_each_member's_sign": {"agree": 1, "disagree": 0, "too_close_to_tell": 1}, "on_each_pair's_order": {"agree": 0, "disagree": 0, "too_close_to_tell": 1}}, "DD-r²SCAN against HSE06": {"on_each_member's_sign": {"agree": 1, "disagree": 0, "too_close_to_tell": 1}, "on_each_pair's_order": {"agree": 0, "disagree": 0, "too_close_to_tell": 1}, "mean_difference": 0.02, "mean_absolute_difference_as_percent_of_the_mean_size": null, "mean_absolute_difference_in_changes_between_members_as_percent_of_their_mean_size": null}, "HISS against HSE06": {"on_each_member's_sign": {"agree": 1, "disagree": 0, "too_close_to_tell": 1}, "on_each_pair's_order": {"agree": 0, "disagree": 0, "too_close_to_tell": 1}, "mean_difference": 0.0, "mean_absolute_difference_as_percent_of_the_mean_size": null, "mean_absolute_difference_in_changes_between_members_as_percent_of_their_mean_size": null}, "r²SCAN against HSE06": {"on_each_member's_sign": {"agree": 1, "disagree": 0, "too_close_to_tell": 1}, "on_each_pair's_order": {"agree": 0, "disagree": 0, "too_close_to_tell": 1}, "mean_difference": 0.035, "mean_absolute_difference_as_percent_of_the_mean_size": null, "mean_absolute_difference_in_changes_between_members_as_percent_of_their_mean_size": null}}}]}